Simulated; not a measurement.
{"formula": "SrMoO4", "space_group": "P2_1/c", "property": "band gap", "method": {"name": "HSE06, without phonons or spin–orbit coupling, but for the values that name the coupling", "program": "dft"}, "notes": ["HSE06's band edges were sought on its k-mesh, at points where the ground state's bands lie at or near their edges, and where its own levels pointed to a narrower gap. So a place that symmetry doesn't fix is usually taken from those bands, and is only rough.", "Coordinates of k are in the reciprocal axes of the conventional cell."], "structure": {"cell": {"a": 7.088, "b": 7.521, "c": 8.726, "beta": 126.66}, "sites": [["Sr", "4e", 0.1727, 0.1522, 0.2731], ["Mo", "4e", 0.3152, 0.6653, 0.1965], ["O", "4e", 0.1239, 0.6498, 0.6116], ["O", "4e", 0.1845, 0.0025, 0.7486], ["O", "4e", 0.3373, 0.6043, 0.0128], ["O", "4e", 0.392, 0.2188, 0.113]], "relaxed_in": "r²SCAN", "starting_structure": "a guess, made by putting other elements into another crystal's structure, and relaxing or resizing it with learned potentials"}, "values": {"band_gap_eV": 5.75, "gap_type": "indirect", "valence_top_at": "zone-boundary point k = (0.5, 0, 0)", "conduction_bottom_at": "near k = (0.07, 0, 0.27)", "least_direct_gap_eV": 5.79, "least_direct_gap_at": "near k = (0.09, 0.28, 0.21)", "band_gap_with_spin_orbit_eV": 5.75}, "ground_state": {"method": "r²SCAN", "program": "dft", "energy_above_hull_meV_per_atom": 53, "band_gap_eV": 4.65, "magnetic_order": "none"}, "notes_on_the_results": {"notes": ["Spin–orbit coupling doesn't change the gap in r²SCAN on this structure, and so is taken not to change HSE06's.", "The remaining notes are on the crystal's structure and ground state.", "The crystal lies 53 meV per atom above another structure of this formula, one from the Materials Project in space group I4_1/a."], "on_the_method": {"known_error": "In our tests on 35 oxides of early transition metals to which it gave over 4 eV, HSE06's gap was always wider than the measured one, mostly an edge of absorption, by 1.0 eV on average."}}, "run_times": {"this_property": ["HSE06 single point with band energies (24 atoms, 20 k-points, bands at 10 k-points): 37 s on 16 vCPUs (AMD EPYC).", "r²SCAN+SOC single point with band energies (24 atoms, 30 k-points, with a search for the band edges over many further k-points): 25 s on 16 vCPUs (AMD EPYC).", "Together these used 17 vCPU-minutes.", "Of these, the runs added for a study of the band edges with spin–orbit coupling (methods run: r²SCAN+SOC) used 6.7 vCPU-minutes.", "A calculation may also rest on runs that weren't added for it."]}}